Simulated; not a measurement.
{"formula": "Pt2SeS3", "space_group": "C2/m", "property": "spin–orbit splittings at the band edges", "method": {"name": "r²SCAN with spin–orbit coupling", "program": "dft", "known_error": "In our tests on 11 semiconductors with no atom heavier than tellurium, r²SCAN's split-off energies were typically 5% under the measured ones (in Carrier and Wei, arXiv:cond-mat/0403409), while its gaps are usually too narrow, and its spin splittings have had only one test against measurement (Sakano et al., arXiv:1205.3005)."}, "notes": ["The bands, and so the gap, were made self-consistent with spin–orbit coupling, with no atom moved.", "The crystal has an inversion, which with time reversal keeps every level twofold, so no band's spins are split.", "Coordinates of k are in the reciprocal axes of the conventional cell."], "caution": "The crystal's structure or ground state is in some doubt; see the notes after the results.", "values": {"r²SCAN_gap_without_the_coupling_eV": 0.98, "r²SCAN_gap_with_the_coupling_eV": 0.97, "valence_top_at": "near k = (0, 0.13, 0.49)", "conduction_bottom_at": "near k = (0.85, 0.26, −0.5)", "valence_spin_splitting_meV": 0, "valence_spin_splitting_coefficient_α_eV_Å": 0, "conduction_spin_splitting_meV": 0, "conduction_spin_splitting_coefficient_α_eV_Å": 0}, "structure": {"cell": {"a": 15.162, "b": 3.567, "c": 12.349, "beta": 131.97}, "sites": [["Pt", "4i", 0.2466, 0, 0.121], ["Pt", "4i", 0.2524, 0, 0.625], ["Se", "4i", 0.1252, 0, 0.1906], ["S", "4i", 0.1465, 0, 0.7059], ["S", "4i", 0.3602, 0, 0.5471], ["S", "4i", 0.3606, 0, 0.0514]], "relaxed_in": "r²SCAN+rVV10", "starting_structure": "a calculated one from the Alexandria database"}, "ground_state": {"method": "r²SCAN+rVV10", "program": "dft", "energy_above_hull_meV_per_atom": 17, "magnetic_order": "none"}, "notes_on_the_results": {"notes": ["Without the coupling, neither edge is a threefold level that lies clear of the other bands, so no split-off energy is given.", "The remaining notes are on the crystal's structure and ground state.", "At its size, the gap in r²SCAN+rVV10 is typically 20 to 40% too narrow, by our tests, and can be under half the real one."]}, "run_times": {"this_property": ["r²SCAN single point, 2 runs (12 atoms): 9 s (48 k-points) and 20 s (192 k-points) on 4 vCPUs (AMD EPYC).", "r²SCAN single point with band energies, 2 runs (12 atoms, 48 k-points): 8 s (bands at 91 k-points) and 10 s (bands at 81 k-points) on 16 vCPUs (AMD EPYC).", "r²SCAN single point with band energies, 2 runs (12 atoms, 48 k-points): 11 s (bands at 15 k-points) and 15 s (bands at 45 k-points) on 4 vCPUs (AMD EPYC).", "r²SCAN+SOC single point with band energies (12 atoms, 48 k-points, with a search for the band edges over many further k-points): 20 s on 16 vCPUs (AMD EPYC).", "Together these used 14 vCPU-minutes."]}}